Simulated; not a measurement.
{"material": "amorphous Zr₆₇Y₃₃", "nominal_atomic_percent": {"Y": 33.0, "Zr": 67.0}, "how_its_cells_were_made": "The learned potential PET-MAD-S 1.6 cooled 6 melts of about 100 atoms (starting temperature 1700 to 2000 K) at 14 to 46 K/ps, with its pressure corrected to DFT's, to 45% of their starting temperature, and then to 300 K in a few ps. VASP, in r²SCAN at one k-point, without spin, then relaxed each glass's atoms and volume at 0 K. So fast a quench leaves more disorder than a real glass has, and the composition may really crystallise or unmix.", "cells": 4, "density": {"method": "The volume that VASP's r²SCAN gave after the learned potential's quench.", "known_error": "Against 31 measured amorphous metals it was 3% high on average, and its root-mean-square error in a change was 9%.", "g_per_cm3": 5.71}, "resistivity": {"method": "Calculated by the Kubo–Greenwood formula, in r²SCAN without spin, by our plane-wave PAW DFT code, at 500 eV on a shifted 3×3×3 mesh. The formula's delta function is broadened to a half-width of 0.1 eV at 1/e of its height. The cells' conductivities are averaged over the axes and then over the cells. The structure is VASP's relaxed one, with no thermal motion, so the temperature enters only by the Fermi function. Spin–orbit coupling, localisation beyond the cell, and a real sample's impurities, voids and surfaces are left out.", "known_error": "It narrowly missed our bar on 93 measured amorphous metals with under 40% of Mn, Fe and Co. It was about 10% low on average, and the root-mean-square error of the logarithm was 26% (32% among films), against 53% for one constant. By a split made afterwards, the 71 that are based on transition metals give 21% against 28%, with 83% of clearly different pairs in the right order, where our bar is 85%. All ten that measure over 300 µΩ cm came out at 0.4 to 0.7 of that. Only one of the 93 held nitrogen, and none was a boride or phosphide of an early transition metal.", "numerical_tests": "In tests on other cells, a 4×4×4 mesh moved seven resistivities by −2 to +7%. In PBEsol, 200 atoms moved three glasses' by about 1%, and raised a better conductor's by 19%. Our own sum on VASP's matrix elements agreed within 3% in three cells, in r²SCAN and PBEsol.", "cautions": ["Some of these results are doubtful; see the notes after them."], "at_300_k_microohm_cm": 189.0, "its_standard_error_over_the_cells": 4.0, "by_cell_microohm_cm": {"1": 186.0, "2": 193.0, "3": 179.0, "4": 200.0}, "at_other_broadenings_microohm_cm": {"0.05 eV": 193.0, "0.2 eV": 182.0, "0.4 eV": 172.0}, "notes_on_the_results": {"cautions": ["In cells 1 and 2, Bragg reflections are stronger than in most of our glasses, and such partial order can lower the resistivity.", "In cells 1, 3 and 4, the program found no broadening at which the conductivity is level at 300 K.", "Among the checked alloys that were calculated at 100 to 200 µΩ cm, one constant did as well as this method (22%), so a small difference from another such alloy may not be real."]}}, "thermal_conductivity": {"method": "The electrons' part is from the same Kubo–Greenwood sums, in r²SCAN without spin, by our plane-wave PAW DFT code. The vibrations' part is by the harmonic theory of Allen and Feldman, in r²SCAN without spin, by our plane-wave PAW DFT code. That relaxed the atoms of cells 1 and 2 again, and found the force constants by perturbation theory, at 500 eV and Γ with the levels smeared by 0.2 eV. They were interpolated to 4×4×4 wavevectors, and the theory's delta function was given a standard deviation of 0.39 to 0.42 meV. The structure is frozen at every temperature. Anharmonicity and the long free paths of sound waves are left out.", "known_error": "It failed our check on 17 totals from laboratories, with a root-mean-square error of the logarithm of 44%, against 42% for a guess from one resistivity for all. Without one paper's three Fe–Sn films, whose values are indirect, those are 27 and 39%. By a split made afterwards, the seven non-magnetic ones, all bulk glasses of Zr or Pd, give 9 and 15%, but are too few to judge by. The electrons' part has the resistivity's error. In five non-magnetic glasses the vibrations' part was 0.4 to 0.8 of what the measured total leaves after the Wiedemann–Franz law. Only room temperature was compared.", "cautions": ["Some of these results are doubtful; see the notes after them."], "total_at_300_k_w_per_m_k": 4.45, "electrons_part_at_300_k_w_per_m_k": 3.91, "their_lorenz_number_v2_per_k2": 2.47e-08, "vibrations_part_at_300_k_w_per_m_k": 0.54, "total_by_temperature_w_per_m_k": {"100 K": 1.75, "150 K": 2.44, "200 K": 3.11, "250 K": 3.78, "300 K": 4.45, "400 K": 5.8, "500 K": 7.18, "600 K": 8.58}, "notes_on_the_results": {"cautions": ["In cell 2, some interpolated modes away from Γ are imaginary, and are left out."]}}, "thermopower": {"method": "The same Kubo–Greenwood sums, in r²SCAN without spin, by our plane-wave PAW DFT code.", "known_error": "It isn't converged in the mesh or the broadening, and halving or doubling that flipped its sign in about a third of 270 alloys. In three papers' nine glasses, eight of them based on Ca or Ga, its sign was right, and its root-mean-square error was 4 µV/K, against 6 for guessing zero. It didn't follow their changes with composition.", "at_300_k_microvolt_per_k": 1.3, "its_standard_error_over_the_cells": 0.3, "at_other_broadenings_microvolt_per_k": {"0.05 eV": 1.0, "0.2 eV": 1.7}}, "density_of_states": {"method": "Our sums over the same levels, in r²SCAN without spin, by our plane-wave PAW DFT code, each broadened by exp(−x²/s²) with s = 0.15 eV, and counting both spins.", "known_error": "It wasn't checked against measurements. A measured Sommerfeld coefficient is larger than the bare one, by the electrons' coupling to vibrations and spins.", "at_the_fermi_level_per_ev_and_atom": 1.2, "bare_sommerfeld_coefficient_mj_per_k2_and_mole_of_atoms": 2.8, "by_depth_below_the_fermi_level_per_ev_and_atom": {"0.5 eV": 1.4, "1 eV": 1.37, "1.5 eV": 1.08, "2 eV": 1.16, "2.5 eV": 0.87, "3 eV": 0.33, "3.5 eV": 0.18, "4 eV": 0.13, "4.5 eV": 0.11, "5 eV": 0.07, "5.5 eV": 0.0, "6 eV": 0.0, "6.5 eV": 0.0, "7 eV": 0.0, "7.5 eV": 0.0, "8 eV": 0.0}}, "thermodynamics": {"method": "Our harmonic sums over the modes of cells 1 and 2, in r²SCAN without spin, by our plane-wave PAW DFT code, at constant volume and with no part for electrons or spins.", "known_error": "They weren't checked against measurements. They leave out anharmonicity, expansion, the glass transition and the configurational entropy.", "heat_capacity_j_per_g_k": {"100 K": 0.214, "150 K": 0.245, "200 K": 0.257, "250 K": 0.264, "300 K": 0.267, "400 K": 0.271, "500 K": 0.273, "600 K": 0.274}, "vibrational_entropy_at_300_k_j_per_k_and_mole_of_atoms": 41.9, "zero_point_energy_mev_per_atom": 22.1}, "notes_on_the_results": {"remarks": ["1 of the 6 melts showed Bragg peaks at first, and ended amorphous only when cooled again, faster.", "Cell 5 was ordered, wholly or in part, once it was relaxed, and is left out.", "Cell 6 was ordered, wholly or in part, once it was relaxed, and is left out."]}, "run_times": ["r²SCAN ground state and Kubo–Greenwood sums in our DFT code, 6 runs (97 to 103 atoms): 467 to 527 s each on 16 vCPUs (AMD EPYC).", "r²SCAN relaxation, perturbation theory and Allen–Feldman sums in our DFT code, 2 runs (97 to 103 atoms): 3,642 to 5,604 s each on 16 vCPUs (AMD EPYC)."]}